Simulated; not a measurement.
{"formula": "Y3Co3Al", "space_group": "Cmcm", "property": "relaxed structure and formation energy", "method": {"name": "r²SCAN", "program": "dft", "known_error": "On magnetic metals in our tests, it missed measured formation enthalpies by 0.08 eV per atom and volumes by 2% on average. Its competing phases and elements may have used any of our builds. Put on one zero, their energies agreed within 0.13 meV per atom in nine of ten, but about one magnetic run in fifty ended in another state."}, "notes": ["A learned potential took the relaxation's first steps, and DFT finished it. No distortion of lower symmetry was looked for, except any that an order of spins or orbitals brings, so the crystal may be unstable against one.", "The hull is built from a list of measured and predicted phases of these elements, in the same method. Most of those were relaxed by a learned potential and then loosely by DFT, which in a few left the potential's cell as it was.", "In our tests the cohesive energies of 22 transition metals missed by 0.4 eV per atom on average, and a compound carries its elements' errors in proportion.", "The states at the Fermi level are averaged over about 0.1 eV.", "A label such as Y1 counts that element's sites, in the structure's order.", "The formation energy is relative to hcp Y (ferromagnetic in r²SCAN, unlike the real metal; the moments lower that metal by about 40 meV per Y atom), ferromagnetic fcc Co (lower in r²SCAN than its usual form) and fcc Al.", "Our list of phases has no other structure of this formula, so none was compared.", "r²SCAN puts the magnetic metals Cr, Fe and Co too low in energy beside many of their compounds, so one that has been made can seem unstable, most of all where that element is among its competing phases. In our tests, the formation energies of CoSb, Co₂P, Zr₂Co, HfCo₂, FeGe, FeSi and Cr₃Si lay about 0.1 to 0.2 eV per atom above measured ones, but those of Pt's alloys with Cr or Fe (CrPt₃, FePt, FePt₃ and Fe₃Pt) lay about as far below.", "r²SCAN can give a metal moments that are too large, or that the real one lacks, and can choose the wrong order."], "values": {"formation_energy_eV_per_atom": -0.227, "energy_above_hull_meV_per_atom": 7, "cohesive_energy_eV_per_atom": 4.53, "band_gap_eV": 0.0, "states_at_fermi_level_per_eV_per_atom": 0.54, "unenhanced_sommerfeld_coefficient_mJ_per_K2_per_mol_of_atoms": 1.28, "density_g_per_cm3": 5.72, "volume_Å3_per_atom": 19.51, "magnetic_order": "ferromagnetic", "kind_of_order_is_decided_in_this_method": true, "net_moment_μB_per_formula_unit": 2.73, "dimensions_of_bonding": 3, "is_polar": false, "nearest_neighbours_Å": {"Co–Co": 2.31, "Co–Al": 2.48, "Y–Co": 2.81}, "neighbours": {"Y1": "7 Co (2 at 2.81, 4 at 3.07 and 1 at 3.25 Å), 2 Al at 3.17 Å and 6 Y (2 at 3.46 and 4 at 3.53 Å)", "Y2": "6 Co at 2.91 to 3.01 Å, 3 Al (1 at 3.12 and 2 at 3.39 Å) and 6 Y (3 at 3.46, 2 at 3.53 and 1 at 3.64 Å)", "Co1": "2 Co at 2.31 Å (127° apart) and 7 Y (2 at 2.81, 4 at 3.00 and 1 at 3.25 Å)", "Co2": "2 Co at 2.31 and 2.58 Å, 2 Al at 2.48 Å and 6 Y at 2.91 to 3.07 Å", "Al": "4 Co at 2.48 Å and 8 Y (2 at 3.12, 2 at 3.17 and 4 at 3.39 Å) [icosahedron]"}, "lowest_mixture_of_other_formulas": [{"formula": "Y3Co8", "space_group": "Im-3m", "share_of_atoms": 0.487, "formation_energy_eV_per_atom": -0.14, "structure_is_by_analogy": true}, {"formula": "Y8CoAl3", "space_group": "P6_3mc", "share_of_atoms": 0.367, "formation_energy_eV_per_atom": -0.295, "structure_is_by_analogy": true}, {"formula": "Y7Co6Al7", "space_group": "P4/mbm", "share_of_atoms": 0.146, "formation_energy_eV_per_atom": -0.397, "structure_is_by_analogy": true}], "energy_above_that_mixture_meV_per_atom": 7}, "structure": {"cell": {"a": 4.238, "b": 10.191, "c": 12.651}, "sites": [["Y", "4c", 0, -0.012, 0.25], ["Y", "8f", 0, 0.2765, 0.1062], ["Co", "4c", 0, 0.6689, 0.25], ["Co", "8f", 0, 0.4325, 0.5864], ["Al", "4a", 0, 0, 0]], "relaxed_in": "r²SCAN", "before_relaxation": {"source": "a calculated one from the Alexandria database", "space_group": "Cmcm", "cell": {"a": 4.061, "b": 10.104, "c": 12.983}, "sites": [["Y", "4c", 0, 0.0055, 0.25], ["Y", "8f", 0, 0.2928, 0.1044], ["Co", "4c", 0, 0.7017, 0.25], ["Co", "8f", 0, 0.4179, 0.5943], ["Al", "4a", 0, 0, 0]]}}, "run_times": {"relaxation_and_ground_state": ["The learned potential PET-OMat, first guess at the structure, which DFT may not use (14 atoms): 9 s on 4 vCPUs (AMD EPYC).", "r²SCAN single point, 2 runs (14 atoms): 18 s (160 k-points, light settings) and 27 s (40 k-points, spin-polarised) on 4 vCPUs (AMD EPYC).", "r²SCAN single point, 17 runs (spin-polarised): from 14 s (14 atoms, 160 k-points, light settings) to 69 s (28 atoms, 96 k-points, light settings) on 16 vCPUs (AMD EPYC), summing to 8.4 min.", "r²SCAN relaxation, 3 runs (spin-polarised): from 40 s (28 atoms, 84 k-points, 5 steps) to 80 s (28 atoms, 90 k-points, 8 steps) on 16 vCPUs (AMD EPYC), summing to 2.7 min.", "r²SCAN single point with band energies (14 atoms, 384 k-points, bands at 147 k-points, spin-polarised): 43 s on 16 vCPUs (AMD EPYC).", "Together these used 3.2 vCPU-hours."]}}